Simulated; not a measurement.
{"formula": "In2Se3", "space_group": "Imm2", "property": "point defect", "of": {"defect": "interstitial H"}, "method": {"name": "r²SCAN+rVV10 supercell at one k-point, searched from several starting structures in PBEsol, corrected for its size, and set against HSE06's band edges", "program": "VASP 6.6.1, with our DFT code for the band edges and the permittivity, and pydefect 0.10.1 for the correction", "known_error": "Hydrogen's levels were 0.07 eV from measured ones on average in eight semiconductors; formation energies were 0.5 eV off for Schottky and Frenkel pairs, nearly all in halides, and a like calculation of neutral oxygen vacancies was 0.8 eV off."}, "notes": ["Charges from +1 to −1 were calculated, in a supercell of 50 atoms whose images lie 12.3 Å apart. There, at one mean-value k-point, away from Γ, VASP relaxed 13 defect structures with PBEsol, and then, with r²SCAN+rVV10, the best at each charge that the defect held. A relaxation stops, often at its first step in the second functional, once it is predicted to gain under 4 meV more in the first or 8 meV in the second, and that gain is counted. One that runs out of steps may have up to 50 meV left. The size correction (after Kumagai and Oba) uses a static permittivity of 9.5 to 16.2 by axis.", "H₂ is taken as no richer than at 1000 K and 1 bar, and all else is at 0 K.", "Only its likeliest places were calculated, so a lower one may have been missed. Only the nearest neighbours are listed, so longer bonds may be left out."], "caution": "The crystal's structure or ground state is in some doubt; see the notes after the results.", "values": {"host_band_gap_eV": 1.13, "stable_charges": [1, 0], "transition_levels": [{"charges": "+1/0", "above_valence_band_eV": 1.12, "below_conduction_band_eV": 0.01, "kind": "shallow donor"}], "formation_energy_with_fermi_level_at_valence_band_top_eV": {"+1": 0.11, "0": 1.23, "-1": 2.78}, "formation_energy_with_fermi_level_in_mid_gap_eV": 0.68, "growth_for_these_energies": {"favours_the_defect": "most", "chemical_potentials_from_elements_at_0_K_eV": {"H": -0.71}, "in_equilibrium_with": ["H₂ gas at 1000 K and 1 bar"]}}, "structure": {"cell": {"a": 4.084, "b": 12.31, "c": 5.777}, "sites": [["In", "4d", 0, 0.1584, 0], ["Se", "2a", 0, 0, 0.2767], ["Se", "4d", 0, 0.3473, 0.2102]], "relaxed_in": "r²SCAN+rVV10", "starting_structure": "a guess, made by putting other elements into another crystal's structure, and relaxing or resizing it with learned potentials"}, "ground_state": {"method": "r²SCAN+rVV10", "program": "our DFT code", "energy_above_hull_meV_per_atom": 14, "magnetic_order": "none"}, "notes_on_the_results": {"notes": ["Aligned by the mean electrostatic potential, HSE06's valence-band top lies 0.32 eV below r²SCAN+rVV10's, and its conduction-band bottom 0.19 eV above r²SCAN+rVV10's, whose gap is 0.62 eV with the supercell's settings. Unless it is said below, a deep level stays put while those edges move, so its depth changes by that edge's shift.", "The level (+1/0) is shallow: no deeper state of its electron was found by a search that began in PBEsol, and a hydrogen-like model with a calculated band mass of 0.15 free-electron masses binds it by roughly 0.015 eV. No negative state was found to be stable in the gap (though the crossing (+1/−1) lies only 0.20 eV inside the conduction band).", "At a charge of +1, it has 1 Se at 1.58 Å.", "At a charge of −1 it or the atoms near it can rearrange, but the best such structure that was found misses being stable by 0.42 eV where it comes nearest: it has 2 In at 1.94 to 1.97 Å.", "The remaining notes are on the crystal's structure and ground state.", "The crystal lies 14 meV per atom above another structure of this formula, one built by analogy with a form of In₂S₃, in space group I4_1/amd.", "Another structure of this formula, a measured one (COD 2106380) in space group P6_1, lies 10 meV per atom below the crystal.", "At its size, the gap in r²SCAN+rVV10 is typically 20 to 40% too narrow, by our tests, and can be under half the real one."]}, "run_times": {"this_property": ["Our DFT code, r²SCAN single point, 2 runs (5 atoms): 4 s (64 k-points) and 12 s (243 k-points) on 4 vCPUs.", "Our DFT code, r²SCAN single point with band energies, 2 runs (5 atoms, 144 k-points): 8 s (bands at 8 k-points) and 21 s (bands at 163 k-points) on 4 vCPUs.", "Our DFT code, HSE06 single point with band energies (5 atoms, 135 k-points, bands at 1 k-point): 65 s on 16 vCPUs (Intel Xeon).", "Our DFT code, r²SCAN single point with band energies (5 atoms, 135 k-points, bands at 4 k-points): 9 s on 4 vCPUs (Intel Xeon).", "Our DFT code, r²SCAN DFPT Γ-point phonons, permittivity and Born charges with their ground state (5 atoms, 243 k-points, further k-points of its own for the field's response): 67 s on 16 vCPUs (Intel Xeon).", "pydefect, finite-size charge corrections, 17 runs: 2 to 6 s each on 4 vCPUs, summing to 44 s.", "Its runs, timed or not, include those on the perfect crystal, and any on an element, but not those behind its hull of competing phases."]}}